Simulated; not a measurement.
{"formula": "ZnMnIn4S8", "space_group": "Cm", "property": "lattice thermal conductivity", "of": {"temperature_K": 600}, "method": {"name": "the phonons' Boltzmann equation with three-phonon, four-phonon and isotope scattering but none by spins, and wave-like tunnelling between branches, on forces from r²SCAN+rVV10", "program": "The DFT code, phono3py 4.13 and FourPhonon 1.3, with our own scripts for the force constants", "known_error": "In our test of r²SCAN+rVV10 near 300 K on 14 crystals of layers or chains, and none of molecules, it was typically a factor of 1.4 from the measured value, and mostly too high. None of those was a metal or a magnet, or held hydrogen."}, "notes": ["The crystal is taken as perfectly ordered, and any mixing of its elements on one kind of site, as in a solid solution, would usually lower the conductivity, and greatly if their masses differ widely.", "The conductivity is a mean over directions, for the perfect lattice as it is at 0 K, whether or not that survives to this temperature.", "The force constants were fitted to the forces in 70 randomly displaced supercells, with Born charges found by perturbation theory with PBEsol+U, on the crystal as relaxed in that, with a U of 3.9 eV on Mn.", "Across weak bonds the value is the least sure: in three layered crystals, other random supercells moved it by 11 to 24%, and the ratio of the best direction to the worst by up to 37%.", "The strongest bonds set the cubic forces' share, which says little of a loosely held atom.", "The carriers' medians are weighted by the heat that each mode carries, and that of the free path needn't be the product of the other two. These medians follow whichever modes still carry the heat, so more scattering can raise them.", "The carriers' speed along a direction is only its part that way, and the figures that name no direction are of the mean.", "Branches are counted from the lowest at each wavevector.", "The phonons' mesh has 546 wavevectors, and a listed mode's share of the heat is that of all its equivalent wavevectors together. The modes nearest Γ also stand for the longer waves that the mesh misses, so their shares, and those of the lowest frequencies, depend on the mesh. The four-phonon rates are sampled at random, so the lifetime and share of a mode that is scattered mostly that way can be far off.", "Tunnelling between branches is in the conductivity, and is left out of the shares of the heat and of the medians.", "An element's sites are numbered in the order in which the structure lists them.", "The heat capacity and the diffusivity too are the vibrations' alone.", "Wavevectors q are in the reciprocal axes of the conventional cell.", "The remaining notes are on the crystal's structure and ground state.", "Without a U, the gap in r²SCAN+rVV10 of a compound with moments on an open d shell can be several times too narrow.", "r²SCAN+rVV10 can choose the wrong magnetic order, or give one to a crystal that really has none."], "caution": "Some of these results are doubtful; see the notes after them.", "structure": {"cell": {"a": 24.998, "b": 3.879, "c": 6.701, "beta": 95.28}, "sites": [["Zn", "2a", 0, 0, 0], ["Mn", "2a", 0.1474, 0, 0.3855], ["In", "2a", 0.3007, 0, 0.7715], ["In", "2a", 0.4986, 0, 0.5113], ["In", "2a", 0.6453, 0, 0.8917], ["In", "2a", 0.7997, 0, 0.2678], ["S", "2a", 0.0945, 0, 0.0434], ["S", "2a", 0.2037, 0, 0.7354], ["S", "2a", 0.344, 0, 0.4513], ["S", "2a", 0.4657, 0, 0.8435], ["S", "2a", 0.5982, 0, 0.5323], ["S", "2a", 0.7033, 0, 0.2445], ["S", "2a", 0.8449, 0, 0.9515], ["S", "2a", 0.9632, 0, 0.3121]], "relaxed_in": "r²SCAN+rVV10", "starting_structure": "a calculated one from the Materials Project"}, "values": {"conductivity_W_per_m_K": 2.3, "conductivity_by_axis_W_per_m_K": {"a": 0.85, "b": 3.1, "c": 3.0}, "isotopically_pure_conductivity_W_per_m_K": 2.3, "conductivity_in_100_nm_grains_W_per_m_K": 1.7, "conductivity_by_axis_within_one_100_nm_grain_W_per_m_K": {"a": 0.51, "b": 2.5, "c": 2.3}, "frequency_below_which_heat_is_carried_in_100_nm_grains_cm-1": {"50%": 50, "90%": 94}, "percent_of_heat_by_the_lowest_three_branches_in_100_nm_grains": 46, "lattice_thermal_diffusivity_mm2_per_s": 1.3, "isochoric_heat_capacity_MJ_per_m3_K": 1.75, "heat_carriers": {"median_free_path_nm": 21, "median_speed_km_per_s": 2.1, "median_lifetime_ps": 9.4, "percent_of_heat_capacity_that_carries_half_the_heat": 1.2}, "heat_carriers_along_the_best_direction": {"median_speed_km_per_s": 1.7, "median_lifetime_ps": 6.7, "percent_of_heat_capacity_that_carries_half_the_heat": 1.2}, "heat_carriers_along_the_worst_direction": {"median_speed_km_per_s": 1.6, "median_lifetime_ps": 37, "percent_of_heat_capacity_that_carries_half_the_heat": 0.06}, "frequency_below_which_heat_is_carried_cm-1": {"50%": 44, "90%": 91}, "percent_of_heat_by_frequency_cm-1": {"0 to 20": 17, "20 to 40": 30, "40 to 60": 24, "60 to 80": 15, "80 to 100": 8, "100 to 120": 2, "over 120": 4}, "percent_of_heat_by_branch": {"1": 16, "2": 23, "3": 15, "4": 10, "5": 6, "6": 4, "7 to 42": 25}, "modes_that_carry_the_most_heat": [{"branch": 3, "at": "q = (0, 0, 1/7)", "equivalent_wavevectors": 2, "frequency_cm-1": 33, "speed_km_per_s": 4.4, "lifetime_ps": 24, "percent_of_heat": 2.4}, {"branch": 2, "at": "q = (1/3, 1/13, 0)", "equivalent_wavevectors": 4, "frequency_cm-1": 19, "speed_km_per_s": 2.6, "lifetime_ps": 42, "percent_of_heat": 2.1}, {"branch": 3, "at": "q = (1/3, 0, 0)", "equivalent_wavevectors": 2, "frequency_cm-1": 17, "speed_km_per_s": 3.6, "lifetime_ps": 60, "percent_of_heat": 2.1}, {"branch": 2, "at": "q = (0, 1/13, 0)", "equivalent_wavevectors": 2, "frequency_cm-1": 17, "speed_km_per_s": 2.6, "lifetime_ps": 62, "percent_of_heat": 2.0}, {"branch": 3, "at": "q = (1/3, 0, −1/7)", "equivalent_wavevectors": 2, "frequency_cm-1": 35, "speed_km_per_s": 4.2, "lifetime_ps": 24, "percent_of_heat": 1.8}, {"branch": 1, "at": "q = (1/3, 1/13, 0)", "equivalent_wavevectors": 4, "frequency_cm-1": 17, "speed_km_per_s": 2.3, "lifetime_ps": 38, "percent_of_heat": 1.5}, {"branch": 2, "at": "q = (0, 1/13, 1/7)", "equivalent_wavevectors": 4, "frequency_cm-1": 24, "speed_km_per_s": 2.5, "lifetime_ps": 27, "percent_of_heat": 1.3}, {"branch": 3, "at": "q = (0, 1/13, 0)", "equivalent_wavevectors": 2, "frequency_cm-1": 30, "speed_km_per_s": 3.8, "lifetime_ps": 18, "percent_of_heat": 1.2}], "heat_capacity_weighted_anharmonic_linewidth_percent_of_frequency": 4.9, "cubic_forces_at_classical_thermal_displacements_percent_of_harmonic": 28, "four_phonon_percent_of_heat_carrying_phonons_scattering": 17, "tunnelling_percent_of_conductivity": 9}, "ground_state": {"method": "r²SCAN+rVV10", "program": "dft", "energy_above_hull_meV_per_atom": 37, "magnetic_order": "antiferromagnetic"}, "notes_on_the_results": {"notes": ["The forces are those of the antiferromagnetic state that was calculated, at 0 K. Its spins then have less symmetry than the crystal, so the fit averages the force constants over their domains, and misses the harmonic forces by 0.8%. Heat that the spins carry is left out, and so is their scattering of phonons. That scattering would lower the lattice's part, above all where the spins are disordered. In our test at 300 K, MnF₂, MnO and MnTe, and NiO and Fe₂O₃ with a U, came out at 0.7 to 1.4 times their measured conductivities, but Cr₂O₃ at 3.4 times.", "The conductivity would be 20% higher without four-phonon scattering, and 3% lower in the relaxation-time approximation.", "Our own correction for the longest sound waves, which phono3py's mesh samples poorly, gives 11% of the conductivity.", "The grains' walls are taken to scatter every phonon. The conductivity in grains includes 0.22 W/(m K) of tunnelling, which was calculated again with the walls' scattering added to the modes' widths. The values by axis within one grain include tunnelling.", "Tunnelling isn't calculated again for the mean values without four-phonon scattering and with one isotope of each element, but is held at 0.22 W/(m K).", "By the fitted force constants, the lowest optical mode at Γ is 32 cm⁻¹, with 69% of its kinetic energy on In (26% on In4 and 26% on In1) and 23% on S; and the lowest mode of the waves that double the cell, at the zone-boundary point q = (1, 0, 0), is 18 cm⁻¹, moving the atoms mostly along c, with 51% of its kinetic energy on In (21% on In3 and 11% on In2), 32% on S and 10% on Mn. Under 40 cm⁻¹ the fit can be off by tens of cm⁻¹, and can hide a weak instability. A mode can be low because its atoms are heavy, so these shares needn't show which atom is held most loosely.", "At 600 K its phonons are strongly damped. Heat then also shifts their frequencies, which is left out, and can change the value by a third or more.", "A separate calculation of its harmonic spectrum, by frozen waves, found no imaginary mode at its own wavevectors."]}, "run_times": {"this_property": ["Drawing of randomly displaced supercells: 3 s on 4 vCPUs (Intel Xeon).", "r²SCAN+rVV10 single point, 74 runs (spin-polarised): from 22 s (84 atoms, 3 k-points) to 2.5 min (140 atoms, 6 k-points) on 16 vCPUs, summing to 75 min.", "PBEsol+U single point, 2 runs (28 atoms, spin-polarised): 17 s (18 k-points) and 35 s (96 k-points) on 16 vCPUs (AMD EPYC).", "PBEsol+U relaxation, 2 runs (28 atoms, spin-polarised): 47 s (60 k-points, 2 steps) and 1.7 min (36 k-points, 8 steps) on 16 vCPUs (AMD EPYC).", "PBEsol+U single point with band energies, 2 runs (28 atoms, 60 k-points, spin-polarised): 61 s (bands at 29 k-points) and 2.3 min (bands at 131 k-points) on 16 vCPUs (AMD EPYC).", "PBEsol+U DFPT permittivity and Born charges with their ground state (28 atoms, 36 k-points, 90-point k-mesh for the density and further k-points of its own for the field's response, spin-polarised): 8.2 min on 32 vCPUs (AMD EPYC).", "phono3py and FourPhonon, phonon Boltzmann transport with three-phonon scattering and randomly sampled four-phonon processes, after a fit of force constants to given forces (14 atoms, 546 three-phonon q-points): 8.9 min on 16 vCPUs (AMD EPYC).", "Together these used 29 vCPU-hours."]}}